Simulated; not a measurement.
{"formula": "ScPoI", "space_group": "Pmmn", "property": "Bader charges", "method": {"name": "r²SCAN+rVV10, with Bader's analysis of the density", "program": "our DFT code", "known_error": "In our tests on over 100 crystals, our DFT code's and VASP's mean charges of an element differed by 0.01 e in the median, and by about 0.3 e at most, in perchlorates, where our DFT code's match a calculation with all the electrons."}, "notes": ["A Bader charge is not an oxidation state: in a salt it's usually smaller, and in an alloy it also counts how the atoms share the space.", "Our own script averages the atoms' charges, and gives any maximum of the density on a bond between two like atoms of a non-metal or metalloid to those atoms.", "The values leave out spin–orbit coupling.", "The remaining notes are on the crystal's structure and ground state.", "Nearly all the compounds of Po from which the hull is built are copies of like elements' compounds, so a missing competing phase is likelier than usual.", "The ground state's two gaps alone don't show whether spin–orbit coupling has inverted the bands.", "Without spin–orbit coupling, the gap in r²SCAN+rVV10 of a compound of Pb, Bi or Po can be far wider than the real one, as it is in PbTe and Bi₂Te₃.", "With spin–orbit coupling a gap in r²SCAN+rVV10 is usually too narrow, unless the bands are inverted, so it needn't be nearer the real one than the gap without."], "values": {"mean_charges_e": {"Sc": 1.68, "Po": -1.04, "I": -0.64}, "mean_basin_volumes_Å3": {"Sc": 12.1, "Po": 45.0, "I": 47.3}}, "structure": {"origin_choice": 2, "cell": {"a": 4.12, "b": 5.991, "c": 8.464}, "sites": [["Sc", "2a", 0.25, 0.25, 0.1279], ["Po", "2b", 0.25, 0.75, 0.1288], ["I", "2b", 0.25, 0.75, 0.6315]], "relaxed_in": "r²SCAN+rVV10", "starting_structure": "a guess, made by putting other elements into another crystal's structure, with its cell estimated from like compounds, by learned potentials and a fit to DFT's volumes"}, "ground_state": {"method": "r²SCAN+rVV10", "program": "our DFT code", "energy_above_hull_meV_per_atom": 11, "magnetic_order": "none"}, "run_times": {"this_property": ["Our DFT code, r²SCAN+rVV10 single point with Bader charges (6 atoms, 200 k-points): 56 s on 4 vCPUs (Intel Xeon)."]}}